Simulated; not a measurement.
{"formula": "ScInTe3", "space_group": "Cmc2_1", "property": "relaxed structure and formation energy", "method": {"name": "r²SCAN+rVV10", "program": "dft", "known_error": "On layered crystals in our tests, it missed measured formation enthalpies by 0.08 eV per atom and volumes by 1.9% on average. Its competing phases and elements may have used any of our builds. Put on one zero, their energies agreed within 0.13 meV per atom in nine of ten, but about one magnetic run in fifty ended in another state."}, "notes": ["A learned potential took the relaxation's first steps, and DFT finished it. No distortion of lower symmetry was looked for, except any that an order of spins or orbitals brings, so the crystal may be unstable against one.", "The values with spin–orbit coupling rest on a further run, with no atom moved. All the others leave it out.", "The hull is built from a list of measured and predicted phases of these elements, in the same method. Most of those were relaxed by a learned potential and then loosely by DFT, which in a few left the potential's cell as it was.", "In our tests the cohesive energies of 22 transition metals missed by 0.4 eV per atom on average, and a compound carries its elements' errors in proportion.", "A label such as Te1 counts that element's sites, in the structure's order.", "The formation energy is relative to hcp Sc (ferromagnetic in r²SCAN+rVV10, unlike the real metal; the moments lower that metal by about 40 meV per Sc atom), fcc In and trigonal Te.", "Our list of phases has no other structure of this formula, so none was compared.", "Without spin–orbit coupling, a narrow gap in r²SCAN+rVV10 of a compound of Sb, Te, Hg or Tl can be too wide as well as too narrow.", "With spin–orbit coupling a gap in r²SCAN+rVV10 is usually too narrow, so it needn't be nearer the real one than the gap without."], "values": {"formation_energy_eV_per_atom": -0.913, "energy_above_hull_meV_per_atom": 18, "cohesive_energy_eV_per_atom": 3.79, "band_gap_eV": 0.75, "gap_is_direct": false, "least_direct_gap_eV": 0.85, "density_g_per_cm3": 5.46, "volume_Å3_per_atom": 33.01, "magnetic_order": "none", "formation_energy_with_spin_orbit_eV_per_atom": -0.906, "band_gap_with_spin_orbit_eV": 0.48, "least_direct_gap_with_spin_orbit_eV": 0.59, "dimensions_of_bonding": 2, "is_polar": true, "nearest_neighbours_Å": {"In–Te": 2.74, "Sc–Te": 2.9}, "neighbours": {"Sc": "6 Te at 2.90 to 2.99 Å [ScTe₆ octahedron, angles 84 to 95°]", "In": "4 Te (1 at 2.74, 2 at 2.80 and 1 at 2.84 Å) [InTe₄ tetrahedron, angles 100 to 127°]", "Te1": "2 In at 2.80 Å and 1 Sc at 2.95 Å", "Te2": "1 In at 2.84 Å and 3 Sc (1 at 2.97 and 2 at 2.99 Å)", "Te3": "1 In at 2.74 Å and 2 Sc at 2.90 Å"}, "shortest_distances_of_other_pairs_Å": {"Sc–In": 3.81}, "lowest_mixture_of_other_formulas": [{"formula": "In2Te3", "space_group": "Cc", "share_of_atoms": 0.5, "formation_energy_eV_per_atom": -0.42, "structure_is_from": "our own calculations"}, {"formula": "Sc2Te3", "space_group": "Fddd", "share_of_atoms": 0.5, "formation_energy_eV_per_atom": -1.442, "structure_is_from": "the Materials Project"}], "energy_above_that_mixture_meV_per_atom": 18}, "structure": {"cell": {"a": 4.281, "b": 21.829, "c": 7.065}, "sites": [["Sc", "4a", 0, 0.1675, 0], ["In", "4a", 0, 0.3809, 0.0804], ["Te", "4a", 0, 0.0582, 0.7542], ["Te", "4a", 0, 0.2683, 0.2816], ["Te", "4a", 0, 0.3964, 0.695]], "relaxed_in": "r²SCAN+rVV10", "before_relaxation": {"source": "a calculated one from the Alexandria database", "space_group": "Cmc2_1", "cell": {"a": 4.314, "b": 22.766, "c": 7.129}, "sites": [["Sc", "4a", 0, 0.1704, 0], ["In", "4a", 0, 0.3767, 0.0803], ["Te", "4a", 0, 0.0645, 0.7582], ["Te", "4a", 0, 0.2676, 0.2821], ["Te", "4a", 0, 0.3918, 0.693]]}}, "notes_on_the_results": {"notes": ["Through its 6 Te, Sc shares edges with 2 Sc and 2 In, and corners with 4 Sc (Sc–Te–Sc 134°) and 3 In. Through its 4 Te, In shares edges with 2 Sc, and corners with 3 Sc and 2 In (In–Te–In 100°).", "The strongest bonds, judged by their lengths, form layers, and the shortest contact between those is Te–Te at 4.15 Å.", "No moments survive from a start with parallel spins.", "The band gap is indirect, from Γ to the zone-boundary point k = (0.5, 0.5, 0.5). The least direct gap lies at Γ. Here k is in the reciprocal axes of the conventional cell."]}, "run_times": {"relaxation_and_ground_state": ["The learned potential PET-MAD, first guess at the structure, which DFT may not use (10 atoms): 10 s on 4 vCPUs (Intel Xeon).", "r²SCAN+rVV10 single point, 3 runs (10 atoms): from 13 s (36 k-points) to 51 s (160 k-points) on 4 vCPUs (Intel Xeon), summing to 92 s.", "r²SCAN+rVV10 relaxation (10 atoms, 60 k-points, 8 steps): 40 s on 4 vCPUs (Intel Xeon 6975P-C).", "r²SCAN+rVV10 relaxation (10 atoms, 120 k-points, 2 steps): 8 s on 16 vCPUs (AMD EPYC 9R45).", "r²SCAN+rVV10 single point with band energies (10 atoms, 60 k-points, bands at 103 k-points): 15 s on 16 vCPUs (AMD EPYC).", "r²SCAN+rVV10 single point with band energies (10 atoms, 60 k-points, bands at 16 k-points): 23 s on 4 vCPUs (Intel Xeon Platinum 8488C).", "r²SCAN+rVV10+SOC single point with band energies (10 atoms, 36 k-points, bands at 10 k-points): 45 s on 4 vCPUs (Intel Xeon 6975P-C).", "r²SCAN+rVV10+SOC single point with band energies (10 atoms, 36 k-points, with a search for the band edges over many further k-points): 16 s on 16 vCPUs (AMD EPYC).", "Together these used 24 vCPU-minutes."]}}